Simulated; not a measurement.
{"material": "Hf0.5Zr0.5O2 with Sc on 9.38% of the cation sites and V on 9.38% of the cation sites, stress-free", "wanted": "its permittivity, stiffness and piezoelectric constants", "series": ["Hf0.5Zr0.5O2 with 3 X on cation sites and 3 V on cation sites, in a cell of 32 formula units, stress-free: the element X changes", "Hf0.5Zr0.5O2 with n Sc on cation sites and n V on cation sites, in a cell of 32 formula units, stress-free: the number n changes", "Fluorite oxides with 3 Sc on cation sites and 3 V on cation sites, in a cell of 32 formula units, stress-free: the host changes"], "method": "Plane-wave PAW DFT in our DFT code, at 0 K, in a neutral periodic cell of 32 formula units, Hf13Zr13Sc3V3O64, with a smooth cutoff centred at 570 eV (510 in HSE06). Structures were searched with the learned potential PET-MAD, and relaxed on the forces of r²SCAN+rVV10. The cations are in one fixed quasi-random arrangement. The search for the tetragonal phase leans against forms in which Hf and Zr lose their eighth bond, so such a form can lie lower. The cell's edges are relaxed and its angles held, but for the monoclinic one. Values in r²SCAN, PBEsol, LDA and HSE06 are each relaxed again in that functional, on its own lattice. Gaps are between the last filled and the first empty level on four k-points that include Γ, after a search for lower electronic states. Optical permittivities and Born charges are by perturbation theory, on k-points that our DFT code refines. The ions' harmonic response, the stiffness and the Berry phases are by finite differences on the k-point (¼, ¼, ¼), and in HSE06 on those four points.", "definitions": "Permittivities are relative and at fixed strain, stiffnesses are at fixed field, and piezoelectric constants are the proper ones. All are those of one domain, with no part from moving walls, hopping defects or a change of phase. Axes 1, 2 and 3 are x, y and z, which lie along or near each cell's a, b and c. In the polar phase a is the long axis, and c points along the polarisation as counted from the fluorite structure. The tetragonal phase has a cell like the fluorite's, and its fourfold axis is that of its largest shift, which is usually a. d33f is along c, with the plane across it clamped. A mean is a third of the trace. The effective polar frequency is that at which one vibration with all the Born charges' strength would give the ions' part of the permittivity. The shifts are means along axis 3, for a field or a strain along it, and linearity is tested only there. Coordinations are Hoppe's effective ones.", "known_errors": ["Mean errors of r²SCAN+rVV10 against measurements at room temperature, with marks that were set beforehand: monoclinic and polar fluorites' static permittivity, 17% on 4 values (mark 25%); bulk yttria-stabilised zirconia's static permittivity, 21% on 4 values (mark 20%) and 44% on 1 change with doping, which misses; doped tetragonal and cubic films' static permittivity, 41% on 6 values (mark 25%), which misses; yttria-stabilised zirconia's optical permittivity, 9% on 1 value (mark 10%).", "For HfO2 and its alloys alone, the sizes were off by these amounts: static permittivity −31 to +145% (8 values).", "For ZrO2 and its alloys alone, the sizes were off by these amounts: static permittivity −11 to +27% (6 values); optical permittivity +9% (1 value).", "Laboratories differ by up to about half on these permittivities. Stiffnesses, piezoelectric constants, strained films and uncompensated vacancies weren't checked against measurements.", "Against denser k-meshes, in one or two doped cells, the semilocal permittivities, stiffnesses and e33 moved by 0.2% at most, and the shears' e by under 2%, but the one k-point splits tetragonal HfO2's two equal principal values by up to 6%.", "In 16 polar cells VASP, along our DFT code's patterns of shifts, differed on average by 2.9% in the ions' part of ε33, 3.7% in e33 and 0.6% in C33.", "In 3 doped hafnias, the standard deviation between two or three quasi-random arrangements was 0 to 2% in the monoclinic phase's mean static permittivity, 1 to 5% in the polar one's, 18 to 39% in the tetragonal one's and 7 to 43% in e33.", "In 5 doped zirconias, the standard deviation between two or three quasi-random arrangements was 0 to 1% in the monoclinic phase's mean static permittivity, 1 to 10% in the polar one's, 2 to 7% in the tetragonal one's and 3 to 32% in e33."], "doubts": ["Some of these results are doubtful; see the notes after them."], "phases": {"polar orthorhombic (Pca2₁)": {"mean_static_permittivity": {"r²SCAN+rVV10": 32.0, "r²SCAN": 30.1, "PBEsol": 32.3, "LDA": 36.5, "HSE06": 28.4}, "static_permittivity_11_22_33": {"r²SCAN+rVV10": [28.4, 33.5, 34.2], "r²SCAN": [26.5, 31.4, 32.4], "PBEsol": [27.4, 36.4, 33.0], "LDA": [36.4, 42.9, 30.2], "HSE06": [24.1, 29.8, 31.2]}, "mean_optical_permittivity": {"r²SCAN+rVV10": 5.18, "r²SCAN": 5.13, "PBEsol": 5.66, "LDA": 5.78, "HSE06": 4.67}, "e33_C_per_m2": {"r²SCAN+rVV10": -1.38, "r²SCAN": -0.8, "PBEsol": -1.28, "LDA": -1.63, "HSE06": -0.68}, "e31_C_per_m2": {"r²SCAN+rVV10": -1.68, "r²SCAN": -1.4, "PBEsol": -1.5, "LDA": -1.57, "HSE06": -1.27}, "e32_C_per_m2": {"r²SCAN+rVV10": -1.08, "r²SCAN": -0.89, "PBEsol": -1.01, "LDA": -1.43, "HSE06": -0.92}, "e15_C_per_m2": {"r²SCAN+rVV10": -0.65, "r²SCAN": -0.47, "PBEsol": -0.86, "LDA": -0.7, "HSE06": -0.58}, "e24_C_per_m2": {"r²SCAN+rVV10": 0.34, "r²SCAN": 0.39, "PBEsol": 0.35, "LDA": 0.7, "HSE06": 0.23}, "d33_pm_per_V": {"r²SCAN+rVV10": -2.9, "r²SCAN": -1.2, "PBEsol": -3.3, "LDA": -3.6, "HSE06": -0.9}, "d31_pm_per_V": {"r²SCAN+rVV10": -4.7, "r²SCAN": -4.4, "PBEsol": -3.8, "LDA": -3.5, "HSE06": -4.2}, "d32_pm_per_V": {"r²SCAN+rVV10": -0.6, "r²SCAN": -0.9, "PBEsol": -0.1, "LDA": -2.0, "HSE06": -1.1}, "d15_pm_per_V": {"r²SCAN+rVV10": -30.9, "r²SCAN": -12.7, "PBEsol": -62.4, "LDA": -25.6, "HSE06": -18.0}, "d24_pm_per_V": {"r²SCAN+rVV10": -10.0, "r²SCAN": -0.4, "PBEsol": -19.7, "LDA": 3.8, "HSE06": -3.6}, "d33f_pm_per_V": {"r²SCAN+rVV10": -4.04, "r²SCAN": -2.36, "PBEsol": -3.96, "LDA": -4.73, "HSE06": -2.0}, "C11_C22_C33_GPa": {"r²SCAN+rVV10": [285, 346, 347], "r²SCAN": [281, 345, 354], "PBEsol": [271, 323, 333], "LDA": [302, 343, 338], "HSE06": [277, 351, 366]}, "C23_C13_C12_GPa": {"r²SCAN+rVV10": [116, 70, 101], "r²SCAN": [118, 72, 101], "PBEsol": [111, 70, 94], "LDA": [109, 80, 103], "HSE06": [120, 72, 100]}, "C44_C55_C66_GPa": {"r²SCAN+rVV10": [74, 30, 70], "r²SCAN": [74, 39, 56], "PBEsol": [70, 22, 72], "LDA": [78, 42, 100], "HSE06": [74, 38, 54]}, "Hill_bulk_and_shear_moduli_GPa": {"r²SCAN+rVV10": [164, 68], "r²SCAN": [170, 71], "PBEsol": [152, 60], "LDA": [167, 81], "HSE06": [172, 71]}, "gap_eV": {"r²SCAN+rVV10": 1.92, "r²SCAN": 1.97, "PBEsol": 1.72, "LDA": 1.66, "HSE06": 3.38}, "lattice_constants_A": {"r²SCAN+rVV10": [5.275, 5.004, 5.05], "r²SCAN": [5.299, 5.017, 5.066], "PBEsol": [5.267, 5.0, 5.044], "LDA": [5.197, 4.958, 4.992], "HSE06": [5.298, 5.013, 5.063]}, "what_explains_them_in_r²SCAN+rVV10": {"volume_per_cation_site_A3": 33.33, "density_g_per_cm3": 7.502, "by_element": {"Sc": {"coordination": 6.2, "bond_A": 2.139, "bader_charge_e": 2.13, "mean_born_charge_e": 4.08, "shift_against_O_pm_per_MV_per_cm": 1.21, "shift_against_O_pm_per_percent_of_strain": -2.24}, "Hf": {"coordination": 6.4, "bond_A": 2.116, "bader_charge_e": 2.72, "mean_born_charge_e": 5.31, "shift_against_O_pm_per_MV_per_cm": 1.0, "shift_against_O_pm_per_percent_of_strain": -0.68}, "Zr": {"coordination": 6.7, "bond_A": 2.137, "bader_charge_e": 2.69, "mean_born_charge_e": 5.38, "shift_against_O_pm_per_MV_per_cm": 1.09, "shift_against_O_pm_per_percent_of_strain": -1.31}, "V": {"coordination": 4.4, "bond_A": 1.814, "bader_charge_e": 2.36, "mean_born_charge_e": 5.59, "shift_against_O_pm_per_MV_per_cm": 1.77, "shift_against_O_pm_per_percent_of_strain": -0.42}, "O": {"coordination": 3.1, "bond_A": 2.079, "bader_charge_e": -1.31, "mean_born_charge_e": -2.62}}, "largest_shear_stress_that_the_held_shape_leaves_GPa": 2.0, "anions'_mean_polar_shift_A": 0.241, "effective_polar_frequency_per_cm": 263, "ions'_part_of_the_permittivity_33": {"linear": 29.0, "between fields of ±1 MV/cm": 30.2}, "with_the_ions_clamped": {"e33_C_per_m2": 0.57, "C33_GPa": 437}, "ions'_part_of_e33_C_per_m2": {"linear": -1.95, "between strains of ±0.5%": -2.0}}}, "tetragonal (P4₂/nmc)": {"mean_static_permittivity": {"r²SCAN+rVV10": 38.3, "r²SCAN": 41.2, "PBEsol": 41.7, "LDA": 37.6, "HSE06": 41.1}, "static_permittivity's_principal_values": {"r²SCAN+rVV10": [20.8, 43.6, 50.6], "r²SCAN": [21.1, 48.1, 54.3], "PBEsol": [22.6, 46.4, 56.1], "LDA": [21.9, 40.5, 50.3], "HSE06": [21.7, 45.0, 56.8]}, "mean_optical_permittivity": {"r²SCAN+rVV10": 5.08, "r²SCAN": 5.05, "PBEsol": 5.56, "LDA": 5.61, "HSE06": 4.66}, "Hill_bulk_and_shear_moduli_GPa": {"r²SCAN+rVV10": [180, 37]}, "gap_eV": {"r²SCAN+rVV10": 2.52, "r²SCAN": 2.52, "PBEsol": 2.21, "LDA": 2.17, "HSE06": 3.89}, "lattice_constants_A": {"r²SCAN+rVV10": [5.078, 5.195, 5.03], "r²SCAN": [5.09, 5.221, 5.041], "PBEsol": [5.073, 5.182, 5.025], "LDA": [5.032, 5.117, 4.986], "HSE06": [5.089, 5.21, 5.032]}, "share_of_Hf_and_Zr_with_eight_bonds_of_those_that_vacancies_allow": {"r²SCAN+rVV10": 0.77, "r²SCAN": 0.73, "PBEsol": 0.73, "LDA": 0.85, "HSE06": 0.69}, "what_explains_them_in_r²SCAN+rVV10": {"volume_per_cation_site_A3": 33.17, "density_g_per_cm3": 7.537, "by_element": {"Sc": {"coordination": 6.2, "bond_A": 2.14, "bader_charge_e": 2.14, "mean_born_charge_e": 4.11, "shift_against_O_pm_per_MV_per_cm": 1.85}, "Hf": {"coordination": 6.6, "bond_A": 2.132, "bader_charge_e": 2.74, "mean_born_charge_e": 5.37, "shift_against_O_pm_per_MV_per_cm": 1.85}, "Zr": {"coordination": 6.3, "bond_A": 2.131, "bader_charge_e": 2.69, "mean_born_charge_e": 5.44, "shift_against_O_pm_per_MV_per_cm": 1.84}, "V": {"coordination": 4.0, "bond_A": 1.75, "bader_charge_e": 2.33, "mean_born_charge_e": 5.01, "shift_against_O_pm_per_MV_per_cm": 0.95}, "O": {"coordination": 2.9, "bond_A": 2.058, "bader_charge_e": -1.31, "mean_born_charge_e": -2.62}}, "largest_shear_stress_that_the_held_shape_leaves_GPa": 0.3, "anions'_mean_tetragonal_shift_along_a_b_c_A": [0.09, 0.3, 0.03], "effective_polar_frequency_per_cm": 234, "ions'_part_of_the_permittivity_33": {"linear": 44.0, "between fields of ±1 MV/cm": 44.2}}}, "monoclinic (P2₁/c)": {"mean_static_permittivity": {"r²SCAN+rVV10": 22.2, "r²SCAN": 22.2, "PBEsol": 23.6, "LDA": 22.8, "HSE06": 21.3}, "static_permittivity's_principal_values": {"r²SCAN+rVV10": [16.9, 23.6, 26.0], "r²SCAN": [16.9, 23.5, 26.4], "PBEsol": [17.9, 25.1, 27.7], "LDA": [17.9, 24.6, 26.0], "HSE06": [16.1, 22.1, 25.8]}, "mean_optical_permittivity": {"r²SCAN+rVV10": 5.03, "r²SCAN": 4.98, "PBEsol": 5.5, "LDA": 5.61, "HSE06": 4.55}, "Hill_bulk_and_shear_moduli_GPa": {"r²SCAN+rVV10": [187, 83]}, "gap_eV": {"r²SCAN+rVV10": 2.2, "r²SCAN": 2.25, "PBEsol": 1.91, "LDA": 1.65, "HSE06": 3.62}, "lattice_constants_A": {"r²SCAN+rVV10": [5.321, 5.086, 5.13], "r²SCAN": [5.345, 5.104, 5.137], "PBEsol": [5.304, 5.08, 5.135], "LDA": [5.23, 5.031, 5.105], "HSE06": [5.342, 5.106, 5.128]}, "what_explains_them_in_r²SCAN+rVV10": {"angles_deg": [90.0, 90.0, 98.6], "volume_per_cation_site_A3": 34.31, "density_g_per_cm3": 7.286, "by_element": {"Sc": {"coordination": 6.1, "bond_A": 2.125, "bader_charge_e": 2.12, "mean_born_charge_e": 3.94, "shift_against_O_pm_per_MV_per_cm": 0.66}, "Hf": {"coordination": 6.4, "bond_A": 2.115, "bader_charge_e": 2.72, "mean_born_charge_e": 5.27, "shift_against_O_pm_per_MV_per_cm": 0.64}, "Zr": {"coordination": 6.6, "bond_A": 2.129, "bader_charge_e": 2.68, "mean_born_charge_e": 5.33, "shift_against_O_pm_per_MV_per_cm": 0.64}, "V": {"coordination": 4.5, "bond_A": 1.822, "bader_charge_e": 2.36, "mean_born_charge_e": 5.6, "shift_against_O_pm_per_MV_per_cm": 0.87}, "O": {"coordination": 3.1, "bond_A": 2.076, "bader_charge_e": -1.31, "mean_born_charge_e": -2.6}}, "largest_shear_stress_that_the_held_shape_leaves_GPa": 2.7, "effective_polar_frequency_per_cm": 325, "ions'_part_of_the_permittivity_33": {"linear": 18.4, "between fields of ±1 MV/cm": 18.4}}}}, "changes": {"from": "Hf0.5Zr0.5O2, stress-free", "the polar phase's mean static permittivity": {"r²SCAN+rVV10": 9.1, "r²SCAN": 6.5, "PBEsol": 8.1, "LDA": 13.8, "HSE06": 5.7, "methods_agree_on_the_sign": "yes"}, "the polar phase's e33, in C/m²": {"r²SCAN+rVV10": 0.14, "r²SCAN": 0.57, "PBEsol": 0.16, "LDA": -0.02, "HSE06": 0.67, "methods_agree_on_the_sign": "no"}, "the polar phase's d33 with its plane clamped, in pm/V": {"r²SCAN+rVV10": -0.16, "r²SCAN": 1.12, "PBEsol": -0.14, "LDA": -0.57, "HSE06": 1.32, "methods_agree_on_the_sign": "no"}, "the tetragonal phase's mean static permittivity": {"r²SCAN+rVV10": -21.9, "r²SCAN": -36.1, "PBEsol": -21.7, "LDA": -8.6, "HSE06": -21.8, "methods_agree_on_the_sign": "yes"}, "the monoclinic phase's mean static permittivity": {"r²SCAN+rVV10": 3.7, "r²SCAN": 3.4, "PBEsol": 4.2, "LDA": 4.3, "HSE06": 3.2, "methods_agree_on_the_sign": "yes"}}, "r²SCAN+rVV10_structure_of_the_polar_phase": {"cell_A": [[10.55, 0.0, 0.0], [0.0, 10.008, 0.0], [0.0, 0.0, 10.1]], "fractional_positions": {"Sc": "0.9814 0.9900 0.9986; 0.5135 0.7574 0.7355; 0.4822 0.4959 0.4929", "Hf": "0.9824 0.9922 0.4996; 0.0131 0.7565 0.2505; 0.9911 0.4922 0.5067; 0.0179 0.2479 0.7431; 0.7284 0.7587 0.4994; 0.7401 0.2670 0.5120; 0.5132 0.7592 0.2491; 0.4718 0.4843 0.0110; 0.5106 0.2519 0.7455; 0.2553 0.0007 0.2391; 0.2319 0.7570 0.0047; 0.2342 0.7660 0.4924; 0.2225 0.2586 0.0023", "Zr": "0.0124 0.7569 0.7454; 0.9753 0.4907 0.0005; 0.0173 0.2577 0.2539; 0.7651 0.9873 0.7548; 0.7697 0.9874 0.2456; 0.7322 0.7564 0.0044; 0.7628 0.4883 0.2555; 0.7256 0.2601 0.9998; 0.4816 0.9813 0.9955; 0.4861 0.9945 0.5047; 0.2643 0.9866 0.7521; 0.2650 0.4877 0.2549; 0.2415 0.2708 0.5121", "V": "0.7756 0.5027 0.7400; 0.5418 0.2405 0.2521; 0.2940 0.5159 0.7462", "O": "0.8622 0.8445 0.8725; 0.8831 0.8553 0.6236; 0.8654 0.8537 0.3756; 0.8790 0.8515 0.1262; 0.9370 0.5824 0.8083; 0.8190 0.5908 0.5808; 0.9319 0.5896 0.3266; 0.8111 0.5883 0.0759; 0.8213 0.3850 0.8688; 0.8927 0.3577 0.6280; 0.8656 0.3561 0.3805; 0.8790 0.3503 0.1241; 0.9285 0.0907 0.8232; 0.8200 0.0945 0.5735; 0.9287 0.0908 0.3246; 0.8111 0.0895 0.0705; 0.6151 0.8766 0.8716; 0.6334 0.8987 0.6216; 0.6140 0.8991 0.3718; 0.6302 0.8934 0.1228; 0.6902 0.6221 0.8167; 0.5705 0.6611 0.5660; 0.6808 0.6604 0.3211; 0.5629 0.6548 0.0727; 0.5711 0.3586 0.8983; 0.6578 0.3972 0.6544; 0.6135 0.3846 0.3821; 0.6266 0.3907 0.1359; 0.6763 0.1490 0.8289; 0.5747 0.1655 0.5709; 0.6827 0.1657 0.3189; 0.5642 0.1560 0.0983; 0.3617 0.8497 0.8753; 0.3829 0.8572 0.6198; 0.3622 0.8804 0.3703; 0.3813 0.8531 0.1240; 0.4341 0.5860 0.8175; 0.3153 0.5985 0.5883; 0.4240 0.6049 0.3273; 0.3128 0.5909 0.0750; 0.3227 0.3825 0.8729; 0.3930 0.3684 0.6345; 0.3592 0.3695 0.3858; 0.3798 0.3477 0.1307; 0.4317 0.0889 0.8252; 0.3281 0.1005 0.5791; 0.4409 0.1243 0.3167; 0.3182 0.0874 0.0644; 0.1156 0.8781 0.8726; 0.1346 0.8960 0.6213; 0.1116 0.8964 0.3732; 0.1345 0.8874 0.1271; 0.1888 0.6278 0.8185; 0.0697 0.6648 0.5651; 0.1808 0.6623 0.3214; 0.0620 0.6588 0.0670; 0.0717 0.3552 0.8976; 0.1445 0.4008 0.6437; 0.1143 0.3955 0.3844; 0.1288 0.3960 0.1312; 0.1827 0.1516 0.8227; 0.0732 0.1582 0.5676; 0.1876 0.1630 0.3273; 0.0733 0.1466 0.0882"}}, "notes_on_the_results": {"doubts": ["The polar phase's softest strain has a modulus of 22 GPa in r²SCAN+rVV10, 32 GPa in r²SCAN, 15 GPa in PBEsol, 35 GPa in LDA and 32 GPa in HSE06, so the constants d that involve it are uncertain.", "The methods disagree widely on the polar phase's e33, in C/m²: from -1.63 to -0.68.", "In r²SCAN+rVV10, r²SCAN, PBEsol and HSE06 the tetragonal cell has distorted with the cell's own period, and only 69 to 77% of the Hf and Zr that could have eight bonds keep them. That can halve its permittivity."]}, "run_times": ["one phase's search with PET-MAD, and its r²SCAN+rVV10 relaxations in our DFT code, 6 runs (96 atoms): 154 to 510 s each on 8 vCPUs (AMD EPYC, Intel Xeon).", "r²SCAN+rVV10 relaxations and responses to fields and strains, for 3 phases, in our DFT code (96 atoms): 6,124 s on 16 vCPUs (Intel Xeon).", "the phases relaxed again in r²SCAN, in our DFT code, with steps from PET-MAD (96 atoms): 660 s on 8 vCPUs (Intel Xeon).", "r²SCAN relaxations and responses to fields and strains, for 3 phases, in our DFT code (96 atoms): 1,681 s on 16 vCPUs (AMD EPYC).", "the phases relaxed again in PBEsol, in our DFT code, with steps from PET-MAD (96 atoms): 155 s on 8 vCPUs (AMD EPYC).", "PBEsol relaxations and responses to fields and strains, for 3 phases, in our DFT code (96 atoms): 2,956 s on 16 vCPUs (Intel Xeon Platinum 8488C).", "the phases relaxed again in LDA, in our DFT code, with steps from PET-MAD (96 atoms): 233 s on 8 vCPUs (AMD EPYC).", "LDA relaxations and responses to fields and strains, for 3 phases, in our DFT code (96 atoms): 1,678 s on 16 vCPUs (Intel Xeon).", "HSE06 relaxations and responses to fields and strains, for 3 phases, in our DFT code (96 atoms): 516 s on one H100."]}